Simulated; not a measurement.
{"formula": "LiCe2TiO6", "space_group": "P2_1/c", "property": "refractive index and optical absorption", "method": {"name": "r²SCAN+U by independent particles, moved to HSE06's gap, without excitons, local fields, phonons or spin–orbit coupling", "program": "dft"}, "notes": ["The remaining notes are on the crystal's structure and ground state.", "In our tests on UO₂, CeO₂ and CeF₃, the gap in r²SCAN+U was about 1 to 3 eV too narrow (against the measured gaps in Chen and Kaltsoyannis, J. Phys. Chem. C 126, 11426, 2022; Lukens et al., Chemical Science, 2023; and Itoh et al., Journal of Luminescence, 2009).", "r²SCAN+U can choose the wrong magnetic order, or give one to a crystal that really has none."], "caution": "Some of these results are doubtful; see the notes after them.", "values": {"refractive_index_at_589_nm": null, "onset_of_direct_absorption_at_1_per_μm_eV": null}, "structure": {"cell": {"a": 5.404, "b": 5.686, "c": 9.36, "beta": 124.59}, "sites": [["Li", "2a", 0, 0, 0], ["Ce", "4e", 0.2316, 0.0648, 0.7483], ["Ti", "2d", 0.5, 0, 0.5], ["O", "4e", 0.1519, 0.1821, 0.4467], ["O", "4e", 0.2601, 0.7086, 0.4396], ["O", "4e", 0.3696, 0.04, 0.2592]], "relaxed_in": "r²SCAN+U (U = 1 eV on Ce and 1.4 eV on Ti)", "starting_structure": "a calculated one from the Alexandria database"}, "ground_state": {"method": "r²SCAN+U", "program": "dft", "energy_above_hull_meV_per_atom": 46, "magnetic_order": "antiferromagnetic", "kind_of_order_is_decided_in_this_method": false}, "notes_on_the_results": {"notes": ["The unshifted direct gap is under 0.15 eV. The dipoles grow as one over that gap, and a shift doesn't shrink them, so the absorption near the edge can be far too high. So none of the figures in these notes is given as a value.", "Optical spectrum by independent particles, in the DFT code with r²SCAN+U, without excitons, local fields, phonons or spin–orbit coupling. Every transition is moved up by 0.28 eV, which makes the least direct gap 0.34 eV, as in HSE06. That is also its band gap.", "The transition across r²SCAN+U's least direct gap is forbidden or nearly so: its Kane energy 2|p|²/m is under 0.01 eV. No transition at that point up to 3.0 eV higher has a mean Kane energy of 1 eV. But absorption is strong just above that gap, from transitions at other k-points, so this one doesn't describe the edge, which is given no Kane energy.", "Averaged over polarisations, absorption reaches 1 per μm (10⁴ cm⁻¹) at 0.34 eV, which is 0.01 eV above the band gap of 0.34 eV, and 10 per μm at 0.35 eV. At 589 nm (2.10 eV) it is 0.44 per μm.", "Some polarisation reaches 1 per μm at 0.34 eV, and each has done so by 0.69 eV. But they don't all reach it at once until 2.62 eV, so no spread is given.", "Up to 7 eV, the mean ε₂, smoothed by 0.1 eV, has peaks of 0.27 at 1.8 eV and 4.5 at 5.0 eV.", "With the ions held, the mean permittivity is 15.67 in the static limit, for a long-wave index of 3.96 and a birefringence of 3.452. At 589 nm the mean refractive index is 2.32 (2.17 at 45° from b, 2.36 at 30° from c and 2.41 at 45° from a), with a birefringence of 0.240. That photon's energy lies above the direct gap, so the index there is the real part of a complex one, and can change fast with the wavelength. The mean index rises by 0.1766 from 656 to 486 nm, for an Abbe number of 7.5, which doesn't count, since the crystal absorbs at or near those wavelengths.", "Sunlight (AM1.5G) offers 68.2 mA/cm² above the band gap of 0.34 eV, of which a film 500 nm thick on a mirror, with no reflection at its front, absorbs 29.9. With only the radiative loss of a perfect absorber with that gap, the film's efficiency would be 2.4%.", "The shift exceeds the gap that it corrects, so the strength of the absorption near the edge is uncertain. In a magnet one shift for all transitions is crude, and those within an ion's own shell, which colour many such crystals, are missing. Its magnetic order, with its orbitals, has less symmetry than the given structure, and so adds to any difference between polarisations. Domains, or warmth, would average that part out. r²SCAN+U misplaces the f levels of Ce, so the transitions from or to them are unreliable.", "The remaining notes are on the crystal's structure and ground state.", "The magnetic order is undecided, since the lowest states are too close to rank with confidence."], "on_the_method": {"known_error": "Our tests don't cover a spectrum that fails its checks."}}, "run_times": {"this_property": ["HSE06 single point with band energies, 3 runs (40 atoms, 16 k-points, spin-polarised): from 1.9 h to 2.4 h (both of those: bands at 1 k-point) on 32 vCPUs (Intel Xeon), summing to 6.5 h.", "PBEsol+U single point, with its SCF unconverged (40 atoms, 8 k-points, spin-polarised): 7.4 min on 4 vCPUs (Intel Xeon).", "PBEsol+U single point, 2 runs (40 atoms, 8 k-points, spin-polarised): 2.8 to 12 min each on 16 vCPUs (Intel Xeon).", "PBEsol+U search for the lowest filling of the orbitals (40 atoms, 8 k-points, spin-polarised, light settings): 15 min on 16 vCPUs (Intel Xeon).", "r²SCAN+U single point with independent-particle optics, with its SCF unconverged, 2 runs (40 atoms, 240 k-points, spin-polarised): 21 min (1 k-point for the optics, 161 empty bands) and 22 min (224 empty bands) on 32 vCPUs (Intel Xeon).", "r²SCAN+U single point with independent-particle optics, 2 runs (40 atoms, 240 k-points, spin-polarised): 45 min (1 k-point for the optics, 161 empty bands) and 2.1 h (224 empty bands, k·p interpolation between the k-points) on 32 vCPUs (Intel Xeon).", "Together these used 332 vCPU-hours."]}}